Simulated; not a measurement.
{"formula": "C4H7K3O12P2", "space_group": "P-1", "property": "Bader charges", "method": {"name": "r²SCAN+rVV10, with Bader's analysis of the density", "program": "our DFT code", "known_error": "In our tests on over 100 crystals, our DFT code's and VASP's mean charges of an element differed by 0.01 e in the median, and by about 0.3 e at most, in perchlorates, where our DFT code's match a calculation with all the electrons."}, "notes": ["Sites are numbered by element in the order of the structure's list, and are given only where an element's atoms differ by 0.05 e or more.", "A Bader charge is not an oxidation state: in a salt it's usually smaller, and in an alloy it also counts how the atoms share the space.", "Our own script averages the atoms' charges, and gives any maximum of the density on a bond between two like atoms of a non-metal or metalloid to those atoms.", "The remaining notes are on the crystal's structure and ground state.", "The gap in r²SCAN+rVV10 is typically 20 to 30% too narrow, by our tests."], "structure": {"cell": {"a": 8.464, "b": 8.869, "c": 9.807, "alpha": 113.42, "beta": 93.99, "gamma": 95.5}, "sites": [["K", "1a", 0, 0, 0], ["K", "1d", 0.5, 0, 0], ["K", "2i", 0.1738, 0.1804, 0.4479], ["K", "2i", 0.3295, 0.4409, 0.1866], ["H", "1g", 0, 0.5, 0.5], ["H", "1h", 0.5, 0.5, 0.5], ["H", "2i", 0.0657, 0.7841, 0.2623], ["H", "2i", 0.0834, 0.5024, 0.8967], ["H", "2i", 0.1949, 0.782, 0.528], ["H", "2i", 0.264, 0.5504, 0.831], ["H", "2i", 0.3759, 0.9109, 0.5478], ["H", "2i", 0.4464, 0.2537, 0.7808], ["C", "2i", 0.0513, 0.5948, 0.7285], ["C", "2i", 0.1495, 0.5914, 0.8621], ["C", "2i", 0.3065, 0.8435, 0.6013], ["C", "2i", 0.4019, 0.7129, 0.6144], ["P", "2i", 0.213, 0.1259, 0.7728], ["P", "2i", 0.2677, 0.792, 0.1387], ["O", "2i", 0.0422, 0.3022, 0.2562], ["O", "2i", 0.0581, 0.094, 0.6734], ["O", "2i", 0.0727, 0.4814, 0.6016], ["O", "2i", 0.1527, 0.7128, 0.2207], ["O", "2i", 0.1718, 0.7537, 0.9784], ["O", "2i", 0.2116, 0.2054, 0.9378], ["O", "2i", 0.2768, 0.9514, 0.7457], ["O", "2i", 0.2965, 0.9766, 0.2136], ["O", "2i", 0.34, 0.2188, 0.7123], ["O", "2i", 0.4081, 0.6955, 0.1099], ["O", "2i", 0.4321, 0.6078, 0.4862], ["O", "2i", 0.4452, 0.7117, 0.7361]], "relaxed_in": "r²SCAN+rVV10", "starting_structure": "a measured one from the Crystallography Open Database"}, "values": {"mean_charges_e": {"K": 0.89, "H": 0.33, "C": 1.11, "P": 3.85, "O": -1.42}, "charges_of_unlike_sites_e": {"H1": 0.65, "H2": 0.65, "H3": 0.66, "H4": 0.07, "H5": 0.07, "H6": 0.1, "H7": 0.06, "H8": 0.67, "C1": 1.72, "C2": 0.47, "C3": 0.49, "C4": 1.74, "O1": -1.28, "O2": -1.55, "O3": -1.27, "O4": -1.49, "O5": -1.39, "O6": -1.57, "O7": -1.39, "O8": -1.56, "O9": -1.49, "O10": -1.55, "O11": -1.27, "O12": -1.27}, "mean_basin_volumes_Å3": {"K": 20.3, "H": 4.4, "C": 6.2, "P": 2.9, "O": 17.4}}, "ground_state": {"method": "r²SCAN+rVV10", "program": "our DFT code", "energy_above_hull_meV_per_atom": 116, "magnetic_order": "none"}, "run_times": {"this_property": ["Our DFT code, r²SCAN+rVV10 single point with Bader charges (56 atoms, 75 k-points): 44 s on 16 vCPUs (AMD EPYC)."]}}